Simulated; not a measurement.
{"formula": "Li2Nb2SeS3", "space_group": "P3m1", "property": "band gap", "method": {"name": "HSE06, without phonons or spin–orbit coupling, but for the values that name the coupling", "program": "dft", "known_error": "In our tests on 150 semiconductors to which it gave 1 to 4 eV, HSE06 missed the measured gap by 0.3 eV on average, and was up to about 1 eV too narrow in ionic ones."}, "notes": ["HSE06's band edges were sought on its k-mesh, at points where the ground state's bands lie at or near their edges, and where its own levels pointed to a narrower gap. So a place that symmetry doesn't fix is usually taken from those bands, and is only rough.", "Coordinates of k are in the reciprocal axes of the conventional cell."], "values": {"band_gap_eV": 1.09, "gap_type": "indirect", "valence_top_at": "Γ", "conduction_bottom_at": "near k = (0.17, 0.17, 0)", "least_direct_gap_eV": 1.54, "least_direct_gap_at": "H", "band_gap_with_spin_orbit_eV": 1.08}, "structure": {"cell": {"a": 3.406, "c": 13.083}, "sites": [["Li", "1a", 0, 0, 0], ["Li", "1a", 0, 0, 0.4902], ["Nb", "1a", 0, 0, 0.2431], ["Nb", "1a", 0, 0, 0.7324], ["Se", "1b", "1/3", "2/3", 0.8625], ["S", "1b", "1/3", "2/3", 0.6137], ["S", "1c", "2/3", "1/3", 0.1235], ["S", "1c", "2/3", "1/3", 0.3623]], "relaxed_in": "r²SCAN", "starting_structure": "a calculated one from the Open Quantum Materials Database"}, "ground_state": {"method": "r²SCAN", "program": "dft", "energy_above_hull_meV_per_atom": 7, "band_gap_eV": 0.78, "magnetic_order": "none"}, "notes_on_the_results": {"notes": ["The gap with spin–orbit coupling is HSE06's, less the 0.01 eV that the coupling takes from the gap in r²SCAN on this structure."]}, "run_times": {"this_property": ["HSE06 single point with band energies (8 atoms, 144 k-points, bands at 4 k-points): 37 s on 16 vCPUs (AMD EPYC).", "HSE06 single point (8 atoms, 144 k-points): 12 s on 16 vCPUs (AMD EPYC).", "r²SCAN+SOC single point with band energies (8 atoms, 144 k-points, with a search for the band edges over many further k-points): 18 s on 16 vCPUs (AMD EPYC).", "Together these used 18 vCPU-minutes.", "Of these, the runs added for a study of the band edges with spin–orbit coupling (methods run: r²SCAN+SOC) used 4.8 vCPU-minutes.", "A calculation may also rest on runs that weren't added for it."]}}